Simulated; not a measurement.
{"series": "Capture at the levels of Mg_Zn–v_In in crystalline InGaZnO₄, with Ga and Zn ordered in rows", "what_changes": "the charge", "about": "These values are gathered from the members' own records, and the series may have further members that aren't given here. A pair of members is compared in the methods that have both. The methods disagree on it if two put it in opposite orders, each by more than any stated margin, and it's otherwise too close to tell if one is within that margin. Signs are counted likewise. A percentage is null where the mean size is within the margin. Agreement between methods doesn't show that they're right.", "quantities": [{"quantity": "the level above the valence band, in eV", "methods_and_checks": ["DFT, in supercells of 120 to 224 sites, with the screened hybrid HSE06, r²SCAN with 1/ε∞ of exact exchange (DD-r²SCAN), the middle-range hybrid HISS and plain r²SCAN. Each has its own band edges and its own curves, along the line between the two charges' minima. A small v is a vacancy. HSE06's levels passed their lab check, missing 55 measured ones, mostly in Si, Ge and GaN, by 0.13 eV on average (10% of the gap), while HISS's and r²SCAN's failed it. HSE06's differences within a host missed by 0.14 eV, nearly their own mean size, its only three in oxides were about 0.4 eV too shallow, and no gate oxide or silicon nitride was checked."], "members": [{"member": "(-1/-2)", "note": "It lies on site 2 of In's 2 kinds (6 O at a mean 2.19 Å in the crystal). Its own record has further notes. The search for starts, in HSE06 or r²SCAN, met a state well under its own lowest Mg_Zn–v_In(-1), at this charge or another, in which the host had rearranged further or another defect had formed. That state wasn't taken as a start. The search for starts, in HSE06 or r²SCAN, met a state well under its own lowest Mg_Zn–v_In(-2), at this charge or another, in which the host had rearranged further or another defect had formed. That state wasn't taken as a start.", "HSE06": 1.27, "HISS": 1.85, "r²SCAN": 0.43}, {"member": "(-2/-3)", "note": "It lies on site 2 of In's 2 kinds (6 O at a mean 2.19 Å in the crystal). Its own record has further notes. The search for starts, in HSE06 or r²SCAN, met a state well under its own lowest Mg_Zn–v_In(-2), at this charge or another, in which the host had rearranged further or another defect had formed. That state wasn't taken as a start.", "HSE06": 1.54, "DD-r²SCAN": 2.17, "HISS": 2.13, "r²SCAN": 0.66}]}, {"quantity": "the mean of the two charges' relaxation energies, in eV", "methods_and_checks": ["DFT, in supercells of 120 to 224 sites, with the screened hybrid HSE06, r²SCAN with 1/ε∞ of exact exchange (DD-r²SCAN), the middle-range hybrid HISS and plain r²SCAN. Each has its own band edges and its own curves, along the line between the two charges' minima. A small v is a vacancy. These missed their lab check: 20 in HSE06, mostly in GaN, were too large by 0.17 eV on average (53% of their mean), as an offset and not a factor, though changes within a host were good to 28%."], "members": [{"member": "(-1/-2)", "note": "It lies on site 2 of In's 2 kinds (6 O at a mean 2.19 Å in the crystal). Its own record has further notes. HSE06's and r²SCAN's rest on an extended curve.", "HSE06": 1.11, "DD-r²SCAN": 1.24, "HISS": 1.32}, {"member": "(-2/-3)", "note": "It lies on site 2 of In's 2 kinds (6 O at a mean 2.19 Å in the crystal). Its own record has further notes. r²SCAN's rests on an extended curve.", "HSE06": 1.11, "DD-r²SCAN": 1.29, "HISS": 1.37, "r²SCAN": 0.39}]}, {"quantity": "the classical barrier to capturing an electron, in eV, where the level is in the gap and the curves give one under 2.5", "methods_and_checks": ["DFT, in supercells of 120 to 224 sites, with the screened hybrid HSE06, r²SCAN with 1/ε∞ of exact exchange (DD-r²SCAN), the middle-range hybrid HISS and plain r²SCAN. Each has its own band edges and its own curves, along the line between the two charges' minima. A small v is a vacancy. These missed their lab check: half of 16 in HSE06 were 0.12 to 2.3 eV where the measured activation energy is under 0.09, so a high one doesn't show that the real capture is slow."], "members": [{"member": "(-1/-2)", "note": "It lies on site 2 of In's 2 kinds (6 O at a mean 2.19 Å in the crystal). Its own record has further notes. HSE06's, DD-r²SCAN's and r²SCAN's rest on an extended curve.", "HSE06": 0.05}, {"member": "(-2/-3)", "note": "It lies on site 2 of In's 2 kinds (6 O at a mean 2.19 Å in the crystal). Its own record has further notes.", "HSE06": 0.01, "DD-r²SCAN": 0.06, "HISS": 0.04}]}, {"quantity": "the classical barrier to capturing a hole, in eV, where the level is in the gap and the curves give one under 2.5", "methods_and_checks": ["DFT, in supercells of 120 to 224 sites, with the screened hybrid HSE06, r²SCAN with 1/ε∞ of exact exchange (DD-r²SCAN), the middle-range hybrid HISS and plain r²SCAN. Each has its own band edges and its own curves, along the line between the two charges' minima. A small v is a vacancy. These missed their lab check: half of 16 in HSE06 were 0.12 to 2.3 eV where the measured activation energy is under 0.09, so a high one doesn't show that the real capture is slow."], "members": [{"member": "(-1/-2)", "note": "It lies on site 2 of In's 2 kinds (6 O at a mean 2.19 Å in the crystal). Its own record has further notes. HSE06's, DD-r²SCAN's, HISS's and r²SCAN's rest on an extended curve.", "HSE06": 0.02, "HISS": 0.08, "r²SCAN": 0.0}, {"member": "(-2/-3)", "note": "It lies on site 2 of In's 2 kinds (6 O at a mean 2.19 Å in the crystal). Its own record has further notes. HSE06's, DD-r²SCAN's, HISS's and r²SCAN's rest on an extended curve.", "HSE06": 0.06, "r²SCAN": 0.07}]}]}